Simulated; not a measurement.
{"formula": "LaPdGa3Ge", "space_group": "I4mm", "property": "relaxed structure and formation energy", "method": {"name": "r²SCAN", "program": "dft", "known_error": "On alloys and other crystals with few anions or none in our tests, it missed measured formation enthalpies by 0.05 eV per atom and volumes by 1.5% on average. Its competing phases and elements may have used any of our builds. Put on one zero, their energies agreed within 0.13 meV per atom in nine of ten, but about one magnetic run in fifty ended in another state."}, "notes": ["The hull is built from a list of measured and predicted phases of these elements, in the same method. Most of those were relaxed by a learned potential and then loosely by DFT, which in a few left the potential's cell as it was.", "In our tests the cohesive energies of 22 transition metals missed by 0.4 eV per atom on average, and a compound carries its elements' errors in proportion.", "The states at the Fermi level are averaged over about 0.1 eV.", "A label such as La1 counts that element's sites, in the structure's order.", "Our list of phases has no other structure of this formula, so none was compared."], "values": {"formation_energy_eV_per_atom": -0.631, "energy_above_hull_meV_per_atom": 51, "cohesive_energy_eV_per_atom": 4.04, "band_gap_eV": 0.0, "states_at_fermi_level_per_eV_per_atom": 0.35, "unenhanced_sommerfeld_coefficient_mJ_per_K2_per_mol_of_atoms": 0.83, "density_g_per_cm3": 7.23, "volume_Å3_per_atom": 20.19, "magnetic_order": "none", "dimensions_of_bonding": 3, "is_polar": true, "nearest_neighbours_Å": {"Pd–Ge": 2.43, "Pd–Ga": 2.48, "Ga–Ge": 2.72, "La–Ga": 3.15, "La–Ge": 3.17}, "neighbours": {"La1": "8 Ga (4 at 3.15 and 4 at 3.34 Å) and 4 Ge at 3.17 Å", "La2": "4 Ge at 3.19 Å, 8 Ga (4 at 3.29 and 4 at 3.54 Å) and 4 Pd at 3.47 Å", "Pd1": "8 Ga (4 at 2.53 and 4 at 2.60 Å) [cube]", "Pd2": "1 Ge at 2.43 Å, 4 Ga at 2.48 Å and 4 La at 3.47 Å", "Ga1": "2 Pd at 2.60 Å, 5 Ga (1 at 2.71 and 4 at 3.08 Å) and 2 La at 3.15 Å", "Ga2": "2 Pd at 2.53 Å, 5 Ga (1 at 2.71 and 4 at 3.08 Å), 2 Ge at 2.72 Å and 2 La at 3.29 Å", "Ga3": "2 Pd at 2.48 Å (123° apart), 2 Ge at 2.80 Å, 4 Ga at 3.08 Å and 4 La (2 at 3.34 and 2 at 3.54 Å) [distorted cuboctahedron]", "Ge1": "4 Ga at 2.80 Å and 4 La at 3.17 Å", "Ge2": "1 Pd at 2.43 Å, 4 Ga at 2.72 Å and 4 La at 3.19 Å"}, "lowest_mixture_of_other_formulas": [{"formula": "LaPdGa6", "space_group": "P4/mmm", "share_of_atoms": 0.667, "formation_energy_eV_per_atom": -0.581, "structure_is_from": "the Materials Project"}, {"formula": "LaPdGe2", "space_group": "Cmcm", "share_of_atoms": 0.333, "formation_energy_eV_per_atom": -0.885, "structure_is_by_analogy": true}], "energy_above_that_mixture_meV_per_atom": 51}, "structure": {"cell": {"a": 4.355, "c": 25.547}, "sites": [["La", "2a", 0, 0, 0], ["La", "2a", 0, 0, 0.2919], ["Pd", "2a", 0, 0, 0.145], ["Pd", "2a", 0, 0, 0.8544], ["Ga", "4b", 0, 0.5, 0.0893], ["Ga", "4b", 0, 0.5, 0.1954], ["Ga", "4b", 0, 0.5, 0.401], ["Ge", "2a", 0, 0, 0.4702], ["Ge", "2a", 0, 0, 0.7591]], "relaxed_in": "r²SCAN", "before_relaxation": {"source": "a calculated one, made by putting other elements into a structure from the Materials Project or the Crystallography Open Database and relaxing it with the learned potential PET-OMat", "space_group": "I4mm", "cell": {"a": 4.416, "c": 25.157}, "sites": [["La", "2a", 0, 0, 0], ["La", "2a", 0, 0, 0.2939], ["Pd", "2a", 0, 0, 0.1437], ["Pd", "2a", 0, 0, 0.8592], ["Ga", "4b", 0, 0.5, 0.0871], ["Ga", "4b", 0, 0.5, 0.197], ["Ga", "4b", 0, 0.5, 0.4068], ["Ge", "2a", 0, 0, 0.4854], ["Ge", "2a", 0, 0, 0.7623]]}}, "notes_on_the_results": {"notes": ["DFT reaches this structure both by itself and after a learned potential has taken the relaxation's first steps. No distortion of lower symmetry was looked for, except any that an order of spins or orbitals brings, so the crystal may be unstable against one.", "The formation energy is relative to double hcp La, fcc Pd (ferromagnetic in r²SCAN, unlike the real metal; the moments lower that metal by about 10 meV per Pd atom), α-Ga and diamond Ge.", "No lower state came from starting with parallel spins."]}, "run_times": {"relaxation_and_ground_state": ["The learned potential PET-MAD, first guess at the structure, which DFT may not use (12 atoms): 16 s on 4 vCPUs (Intel Xeon).", "r²SCAN single point, 6 runs (12 atoms): from 13 s (128 k-points, light settings) to 33 s (400 k-points) on 4 vCPUs (AMD EPYC), summing to 2.3 min.", "r²SCAN relaxation, 2 runs (12 atoms): 12 s (144 k-points, 5 steps) and 20 s (400 k-points, 4 steps) on 16 vCPUs (AMD EPYC).", "r²SCAN relaxation (12 atoms, 72 k-points, 6 steps): 24 s on 4 vCPUs (AMD EPYC).", "r²SCAN single point with band energies (12 atoms, 243 k-points, bands at 127 k-points): 21 s on 16 vCPUs (AMD EPYC).", "Together these used 26 vCPU-minutes."]}}